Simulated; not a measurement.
{"formula": "Ba3SbN", "space_group": "P6_3/mmc", "property": "point defect", "of": {"defect": "O on N's site"}, "method": {"name": "HSE06 supercell at one k-point, with the atoms held where r²SCAN+rVV10 left them after a search in PBEsol, and corrected for its size", "program": "VASP 6.6.1, with our DFT code for the band gap and the permittivities, and pydefect 0.10.1 for the correction"}, "notes": ["Charges from +1 to −1 were calculated, in a supercell of 50 atoms whose images lie 10.0 Å apart. There, at one mean-value k-point, away from Γ, VASP relaxed ten defect structures with PBEsol, and then, with r²SCAN+rVV10, the best at each charge that the defect held. A relaxation stops, often at its first step in the second functional, once it is predicted to gain under 4 meV more in the first or 8 meV in the second, and that gain is counted. One that runs out of steps may have up to 50 meV left. The size correction (after Kumagai and Oba) uses a static permittivity of 25 to 49 by axis.", "Only the nearest neighbours are listed, so longer bonds may be left out.", "A shallow level's depth isn't the hybrid's own, since the model takes its mass and permittivity from the study in r²SCAN.", "The remaining notes are on the crystal's structure and ground state.", "Without spin–orbit coupling, a narrow gap in r²SCAN+rVV10 of a compound of Sb, Te, Hg or Tl can be too wide as well as too narrow."], "caution": "Some of these results are doubtful; see the notes after them.", "structure": {"cell": {"a": 7.529, "c": 6.627}, "sites": [["Ba", "6h", 0.8396, 0.6792, 0.25], ["Sb", "2c", "1/3", "2/3", 0.25], ["N", "2a", 0, 0, 0]], "relaxed_in": "r²SCAN+rVV10", "starting_structure": "a calculated one from the Materials Project"}, "values": {"host_band_gap_eV": 1.43, "stable_charges": [1, 0], "transition_levels": [{"charges": "+1/0", "above_valence_band_eV": 1.43, "below_conduction_band_eV": 0.0, "kind": "shallow donor"}]}, "ground_state": {"method": "r²SCAN+rVV10", "program": "our DFT code", "energy_above_hull_meV_per_atom": 0, "magnetic_order": "none"}, "notes_on_the_results": {"notes": ["VASP then ran HSE06 on two of the defect's structures and on the perfect cell, with the atoms held. Those are the states that were stable in r²SCAN or might become so, and the hybrid hasn't tested any other charge. The valence-band top is the perfect cell's highest level, moved by r²SCAN's step from its k-point to the true top, and the gap of 1.4 eV is HSE06's by our DFT code. These values leave out spin–orbit coupling, which narrows the ground state's gap by 0.09 eV.", "As the Fermi level rises through the gap, the defect's charge goes from +1 to 0. (+1/0) is shallow: no deeper state of its electron was found, and a hydrogen-like model with a calculated band mass of 0.36 free-electron masses binds it by under 0.01 eV. No negative state was found to be stable in the gap.", "Counting from the valence-band top, the study from r²SCAN+rVV10's energies, in the same gap, has (+1/0) shallow, under 0.01 eV from the conduction-band bottom by a hydrogen-like model.", "At a charge of +1, it has 6 Ba at 2.71 to 2.74 Å and 2 N at 3.26 Å, where N had 6 Ba at 2.67 Å and 2 N at 3.31 Å.", "In HSE06 some of the charge is in a band at a charge of 0, so that state is left out.", "At a charge of −1 the extra electrons spread widely from each of the search's usual starting structures that settled in PBEsol, whose conduction band lies too low. So four distorted starting structures were relaxed again at a k-point where that band lies 0.32 eV higher. None gave a settled structure with those electrons localised in the gap. A DX centre isn't ruled out.", "These further numbers aren't settled. A state at a charge of 0 isn't counted, since some of the charge is in a band. If it is counted, then by HSE06's own states, at +1 and 0, (+1/0) lies 0.05 eV inside the conduction band. The energy of so spread an electron depends on the cell. At its one k-point, the perfect crystal's lowest empty level lies 0.23 eV above the conduction-band bottom, and the electron gains up to 0.08 eV by exchange with itself.", "The remaining notes are on the crystal's structure and ground state.", "Learned potentials relaxed some other structures of this formula and put them higher, and DFT didn't calculate them, so one may still be lower."], "on_the_method": {"known_error": "Twenty donors' levels were 0.13 eV from measured ones on average, but the eight deeper than 0.1 eV were 0.3 off and the worst 1.2."}}, "run_times": {"this_property": ["Our DFT code, r²SCAN single point, 2 runs (10 atoms): 8 s (36 k-points) and 11 s (150 k-points) on 4 vCPUs.", "Our DFT code, r²SCAN single point with band energies, 2 runs (10 atoms, 36 k-points): 10 s (bands at 3 k-points) and 16 s (bands at 40 k-points) on 4 vCPUs (AMD EPYC).", "Our DFT code, HSE06 single point with band energies (10 atoms, 4×4×4 k-mesh, bands at 2 k-points): 89 s on 16 vCPUs (AMD EPYC).", "Our DFT code, r²SCAN single point with band energies (10 atoms, 80 k-points, bands at 4 k-points): 9 s on 4 vCPUs (AMD EPYC).", "Our DFT code, r²SCAN DFPT Γ-point phonons, permittivity and Born charges with their ground state (10 atoms, 80 k-points, 252-point k-mesh for the density and further k-points of its own for the field's response): 62 s on 16 vCPUs (AMD EPYC).", "pydefect, finite-size charge corrections, 10 runs: 2 to 3 s each on 4 vCPUs, summing to 21 s.", "Its runs, timed or not, include those on the perfect crystal, and the semilocal search for the defect's structures."]}}